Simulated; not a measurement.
{"formula": "Y4SbSe3", "space_group": "Cmmm", "property": "relaxed structure and formation energy", "method": {"name": "r²SCAN+rVV10", "program": "dft"}, "notes": ["A learned potential took the relaxation's first steps, and DFT finished it. No distortion of lower symmetry was looked for, except any that an order of spins or orbitals brings, so the crystal may be unstable against one.", "The values with spin–orbit coupling rest on a further run, with no atom moved. All the others leave it out.", "The hull is built from a list of measured and predicted phases of these elements, in the same method. Most of those were relaxed by a learned potential and then loosely by DFT, which in a few left the potential's cell as it was.", "In our tests the cohesive energies of 22 transition metals missed by 0.4 eV per atom on average, and a compound carries its elements' errors in proportion.", "The states at the Fermi level are averaged over about 0.1 eV.", "A label such as Y1 counts that element's sites, in the structure's order.", "The formation energy is relative to hcp Y (ferromagnetic in r²SCAN+rVV10, unlike the real metal; the moments lower that metal by about 40 meV per Y atom), rhombohedral Sb and trigonal Se."], "structure": {"cell": {"a": 8.295, "b": 11.709, "c": 4.135}, "sites": [["Y", "4g", 0.2376, 0, 0], ["Y", "4j", 0, 0.2436, 0.5], ["Sb", "2c", 0.5, 0, 0.5], ["Se", "2d", 0, 0, 0.5], ["Se", "4e", 0.25, 0.25, 0]], "relaxed_in": "r²SCAN+rVV10", "before_relaxation": {"source": "a calculated one from the Alexandria database", "space_group": "Cmmm", "cell": {"a": 8.353, "b": 11.783, "c": 4.161}, "sites": [["Y", "4g", 0.2376, 0, 0], ["Y", "4j", 0, 0.2437, 0.5], ["Sb", "2c", 0.5, 0, 0.5], ["Se", "2d", 0, 0, 0.5], ["Se", "4e", 0.25, 0.25, 0]]}}, "values": {"formation_energy_eV_per_atom": -1.88, "energy_above_hull_meV_per_atom": 8, "cohesive_energy_eV_per_atom": 5.41, "band_gap_eV": 0.0, "states_at_fermi_level_per_eV_per_atom": 0.42, "unenhanced_sommerfeld_coefficient_mJ_per_K2_per_mol_of_atoms": 1.0, "density_g_per_cm3": 5.91, "volume_Å3_per_atom": 25.1, "magnetic_order": "none", "formation_energy_with_spin_orbit_eV_per_atom": -1.88, "band_gap_with_spin_orbit_eV": 0.0, "states_at_fermi_level_with_spin_orbit_per_eV_per_atom": 0.42, "dimensions_of_bonding": 3, "is_polar": false, "nearest_neighbours_Å": {"Y–Se": 2.85, "Y–Sb": 3.0}, "neighbours": {"Y1": "4 Se (2 at 2.86 and 2 at 2.93 Å) and 2 Sb at 3.00 Å [YSe₄, with angles of 91, 93 and 176°]", "Y2": "5 Se (1 at 2.85 and 4 at 2.93 Å) and 1 Sb at 3.00 Å", "Sb": "6 Y at 3.00 Å [octahedron]", "Se1": "6 Y (2 at 2.85 and 4 at 2.86 Å)", "Se2": "6 Y at 2.93 Å"}, "shortest_distances_of_other_pairs_Å": {"Y–Y": 3.94}, "lowest_mixture_of_other_formulas": [{"formula": "YSe", "space_group": "Fm-3m", "share_of_atoms": 0.625, "formation_energy_eV_per_atom": -2.041, "structure_is_from": "the Materials Project"}, {"formula": "Y3Sb2Se", "space_group": "Immm", "share_of_atoms": 0.375, "formation_energy_eV_per_atom": -1.634, "structure_is_from": "OQMD"}], "energy_above_that_mixture_meV_per_atom": 8}, "notes_on_the_results": {"notes": ["Through its 4 Se, Y1 shares edges with 5 Y, and corners with 10 Y (Y–Se–Y 93 to 180°). Through its 5 Se, Y2 shares edges with 8 Y, and corners with 9 Y (Y–Se–Y 93 to 180°). That count leaves out Sb.", "An estimate puts this formula's other structure higher. It rests on a stored DFT result in the DFT code's r²SCAN, shifted by a fit to the scale of the DFT code's r²SCAN+rVV10. Only the shift depends on a structure that a learned potential relaxed. The nearest is in space group I4/mmm, and is estimated to lie about 5 meV per atom higher.", "The relaxed crystal is itself among the listed phases, one from Alexandria.", "No lower state came from starting with parallel spins."], "on_the_method": {"known_error": "On compounds with a large volume per atom in our tests, it missed measured formation enthalpies by 0.06 eV per atom and volumes by 1.7% on average. Its competing phases and elements may have used any of our builds. Put on one zero, their energies agreed within 0.13 meV per atom in nine of ten, but about one magnetic run in fifty ended in another state."}}, "run_times": {"relaxation_and_ground_state": ["The learned potential PET-MAD, first guess at the structure, which DFT may not use (8 atoms): 16 s on 4 vCPUs (AMD EPYC).", "r²SCAN+rVV10 single point, 5 runs (8 atoms): from 10 s (144 k-points, light settings) to 18 s (432 k-points) on 4 vCPUs (AMD EPYC), summing to 73 s.", "r²SCAN+rVV10 relaxation (8 atoms, 224 k-points, 5 steps): 12 s on 16 vCPUs (AMD EPYC).", "r²SCAN+rVV10 single point with band energies (8 atoms, 240 k-points, bands at 185 k-points): 11 s on 16 vCPUs (AMD EPYC).", "r²SCAN+rVV10 single point with density of states (8 atoms, 96 k-points, 768-point k-mesh for the density of states): 9 s on 16 vCPUs (AMD EPYC).", "r²SCAN+rVV10+SOC single point with density of states (8 atoms, 96 k-points, 768-point k-mesh for the density of states): 24 s on 16 vCPUs (AMD EPYC).", "Together these used 21 vCPU-minutes."]}}